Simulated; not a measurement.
{"material": "amorphous SiO₂/largely crystalline HfO₂ with an oxide layer of 50% In and 50% U", "family": "dipole layers between amorphous silica and largely crystalline hafnia", "design": {"dopant": "U", "codopant": "In", "share": 50}, "added_cations_1e14_per_cm2": {"In": 3.63, "U": 3.63}, "method": "Learned potentials made this structure. NEP89 quenched the two films, and PET-MAD relaxed them, and then, with every mass set to 25 u, melted the middle of the stack at 5000 K, held it at 3200 K for 4.5 ps, cooled it to 1400 K in 9 ps and then to 100 K, and relaxed it. r²SCAN at 500 eV (PAW, Γ point, dipole correction) then relaxed it for up to 12 steps, towards 0.12 eV/Å. Atoms tagged 0 stayed where the potentials put them, and those tagged 2 moved as one body. The undoped stacks' and crystalline oxides' values were calculated beforehand in the DFT code, with the same PAW files. A threshold shift is the vacuum step of a blank, which is the same stack with a layer of HfO₂, less this stack's.", "check_against_measurements": "This method missed its check: for six elements, differences between mean shifts were 0.32 V off, where 0.25 was allowed and predicting no change gives 0.44. That supports a large change's direction, and not its size. The other quantities are unchecked. No measured shift was compared for In. No measured shift was compared for U.", "limits": "There is no silicon channel, gate metal or fixed charge, and the layer was put at the interface by hand. The potentials have no explicit long-range electrostatics. PET-MAD's energies favour large dipoles more than r²SCAN's do, so it probably exaggerates differences between layers. The slab's free faces can set its gap. The melt's height is fixed by an assumed volume for each oxide, which the added thickness mostly repeats.", "note": "This is one small glass. Its step scatters from glass to glass by 0.6 to 1.2 V, depending on the layer, so only the mean of many is a prediction. A state's shares are as the DFT code divides it among the atoms, and another division would give other shares.", "zero_of_the_shifts": "The blank only adds HfO₂ to HfO₂, which should shift nothing, yet its vacuum step lies 0.26 ± 0.05 V from that of the stack with no layer, for an unknown cause. So the zero of these shifts is unsure by about that much, and those from the blank were mostly more negative than the measured ones. This layer's mean shift is negative from the blank and positive from the stack with no layer, so the calculation doesn't show which way it moves a threshold.", "threshold_shift_of_all_cells_V": {"mean": -0.14, "standard_error": 0.062, "cells": 125, "mean_from_the_stack_with_no_layer": 0.115}, "r2SCAN": {"vacuum_step_hafnia_less_silica_eV": -1.6, "slab_gap_eV": 1.781, "highest_filled_state_shares": {"O": 0.94, "Si": 0.03, "Hf": 0.01, "U": 0.02, "In": 0.01}, "lowest_empty_state_shares": {"O": 0.12, "Si": 0.0, "Hf": 0.01, "U": 0.87, "In": 0.0}, "threshold_shift_V": 0.324, "largest_force_left_eV_per_angstrom": 0.133, "dopants": {"In": {"effective_coordination_number": 4.79, "oxygen_bond_angstrom": 2.121, "share_of_its_oxygens_on_Si": 0.5, "share_of_its_oxygens_on_Hf": 0.39}, "U": {"effective_coordination_number": 4.6, "oxygen_bond_angstrom": 2.022, "share_of_its_oxygens_on_Si": 0.14, "share_of_its_oxygens_on_Hf": 0.71}}, "Si_O_Si_bridges": 42, "oxygens_on_one_Si": 12, "O_O_bonds": 0}, "structure_from_the_learned_potentials": {"cell_angstrom": [10.5, 10.5, 30.0], "elements": "O O O O O O Si O Si Si Si O O O O O Si Si Si O O O O O O Si Si Si O O O Si O O O O Si O O O O Si O O O O Si Si O O Si Si O O Si O O O O O Si Si Si Si O O O Si O O O Si O O Hf O O Hf Hf Hf O O O Hf O O O O Hf O O O Hf O O Hf O O O O Hf O Hf O O Hf O O O O O O Hf Hf Hf O Hf Hf O O O Hf Hf O Hf O O O Hf O Hf O O O O O O O O Hf Hf O O Hf O O O U In O O O U In O In O In O O O U O O O O O O U O", "tags": "01000110010010111010110110011101111010000110111101110000110000011010101022221112112112212212212122211122122221112211111112221112121121212122221111111111111111111111111111", "positions_angstrom": [[2.609, 7.785, 8.313], [1.307, 9.583, 13.901], [5.663, 5.964, 8.53], [4.306, 8.141, 6.365], [8.296, 1.01, 6.201], [8.35, 8.687, 11.629], [7.93, 10.231, 11.414], [8.242, 5.737, 7.525], [5.286, 4.387, 8.464], [7.736, 1.225, 14.229], [10.488, 8.053, 6.479], [6.395, 3.799, 7.454], [3.956, 2.746, 12.054], [2.153, 3.563, 5.745], [5.219, 3.727, 9.93], [1.017, 9.71, 9.702], [0.451, 5.888, 11.119], [8.825, 5.439, 6.038], [1.252, 8.166, 9.172], [3.838, 4.085, 7.802], [4.401, 1.266, 9.887], [1.173, 7.156, 10.412], [0.274, 1.742, 6.035], [3.432, 8.219, 13.189], [3.504, 9.64, 15.449], [6.728, 1.001, 6.532], [0.624, 3.317, 6.279], [0.41, 8.548, 14.767], [7.699, 6.918, 9.804], [9.251, 0.391, 10.762], [6.477, 1.127, 8.159], [5.594, 0.354, 9.285], [9.477, 6.32, 11.596], [6.623, 10.368, 10.448], [3.511, 0.42, 13.138], [6.797, 8.0, 7.549], [1.07, 3.387, 9.404], [1.538, 8.068, 5.961], [9.853, 0.628, 8.229], [2.889, 5.972, 6.29], [6.051, 10.086, 6.108], [1.353, 5.552, 14.006], [0.627, 1.926, 9.935], [4.785, 4.361, 5.385], [0.682, 9.044, 16.339], [2.628, 3.342, 9.848], [3.19, 2.016, 13.293], [10.465, 0.483, 9.7], [9.567, 6.902, 5.741], [0.322, 4.505, 14.733], [2.965, 9.584, 13.852], [8.091, 7.102, 11.347], [9.976, 4.324, 5.709], [4.895, 9.647, 8.429], [7.15, 6.618, 8.342], [6.222, 2.207, 5.548], [1.292, 5.45, 12.399], [2.87, 5.334, 14.43], [7.487, 4.775, 5.276], [0.604, 3.731, 7.833], [3.409, 4.463, 6.268], [5.507, 8.925, 7.111], [6.265, 3.812, 5.834], [4.009, 2.75, 10.447], [0.727, 7.021, 14.431], [0.049, 7.833, 8.13], [7.564, 0.294, 12.89], [2.859, 7.511, 6.729], [3.907, 0.118, 17.734], [9.984, 9.557, 6.13], [9.241, 1.676, 14.421], [9.77, 0.587, 6.622], [8.908, 3.637, 22.71], [1.916, 8.888, 22.717], [7.159, 10.302, 23.196], [3.659, 1.242, 24.724], [7.307, 10.137, 21.08], [5.566, 9.729, 16.472], [10.345, 0.884, 18.994], [5.41, 2.389, 24.298], [9.276, 8.801, 14.691], [4.911, 5.726, 19.148], [3.664, 8.933, 24.676], [3.405, 2.112, 17.386], [3.611, 4.66, 21.13], [1.912, 6.166, 22.908], [7.162, 6.493, 24.72], [0.087, 4.876, 21.058], [7.16, 5.052, 23.194], [1.911, 3.638, 22.713], [1.514, 10.216, 18.79], [5.414, 3.635, 22.711], [3.66, 10.301, 23.199], [3.646, 10.039, 20.964], [8.91, 8.886, 22.714], [3.24, 5.977, 17.983], [0.162, 6.493, 24.722], [5.409, 0.915, 22.91], [7.161, 1.243, 24.72], [7.034, 6.686, 12.47], [10.293, 6.224, 19.346], [5.905, 8.326, 19.86], [8.91, 2.39, 24.295], [3.662, 3.684, 24.67], [7.608, 3.408, 16.308], [1.913, 7.637, 24.3], [1.911, 0.916, 22.909], [0.16, 1.244, 24.722], [3.662, 6.491, 24.72], [5.402, 1.869, 20.534], [0.29, 7.752, 20.597], [4.809, 8.118, 17.48], [0.161, 10.303, 23.198], [3.661, 5.052, 23.194], [8.969, 8.894, 20.627], [6.391, 3.338, 18.67], [2.576, 9.065, 17.293], [1.834, 3.783, 20.501], [3.852, 2.556, 14.701], [9.28, 9.648, 18.836], [3.174, 2.803, 19.285], [5.412, 7.638, 24.296], [1.911, 2.389, 24.298], [0.16, 8.934, 24.673], [5.545, 10.376, 20.158], [2.582, 7.846, 19.008], [5.417, 1.949, 16.608], [8.911, 0.913, 22.908], [1.871, 9.101, 20.477], [5.409, 8.887, 22.711], [7.441, 1.832, 17.646], [8.414, 7.173, 19.763], [5.412, 6.164, 22.905], [0.365, 2.46, 20.186], [7.158, 8.935, 24.67], [9.03, 4.704, 18.96], [7.161, 3.686, 24.672], [5.623, 5.385, 14.723], [0.158, 3.685, 24.669], [0.16, 5.053, 23.195], [8.911, 7.638, 24.299], [8.912, 6.165, 22.908], [6.385, 0.214, 18.322], [8.925, 3.551, 20.523], [8.46, 1.894, 19.498], [7.264, 0.372, 15.616], [1.69, 5.21, 19.028], [6.526, 7.165, 18.506], [4.117, 6.957, 14.617], [3.914, 4.211, 17.027], [5.759, 8.369, 14.901], [7.301, 8.586, 17.052], [9.27, 4.924, 16.395], [0.536, 2.374, 15.038], [10.282, 3.564, 17.077], [9.049, 9.597, 16.67], [2.797, 7.123, 16.457], [7.515, 7.675, 14.174], [1.687, 1.746, 16.655], [7.043, 5.852, 17.341], [9.349, 1.098, 17.227], [5.282, 3.8, 20.187], [10.227, 6.53, 17.404], [6.649, 2.444, 14.064], [0.336, 4.611, 10.146], [8.419, 6.078, 15.195], [7.159, 4.552, 21.028], [1.627, 2.268, 13.341], [5.544, 3.613, 15.409], [0.115, 10.263, 21.009]]}, "structure_after_r2SCAN": {"cell_angstrom": [10.5, 10.5, 30.0], "elements": "O O O O O O Si O Si Si Si O O O O O Si Si Si O O O O O O Si Si Si O O O Si O O O O Si O O O O Si O O O O Si Si O O Si Si O O Si O O O O O Si Si Si Si O O O Si O O O Si O O Hf O O Hf Hf Hf O O O Hf O O O O Hf O O O Hf O O Hf O O O O Hf O Hf O O Hf O O O O O O Hf Hf Hf O Hf Hf O O O Hf Hf O Hf O O O Hf O Hf O O O O O O O O Hf Hf O O Hf O O O U In O O O U In O In O In O O O U O O O O O O U O", "tags": "01000110010010111010110110011101111010000110111101110000110000011010101022221112112112212212212122211122122221112211111112221112121121212122221111111111111111111111111111", "positions_angstrom": [[2.609, 7.785, 8.313], [1.654, 9.544, 13.646], [5.663, 5.964, 8.53], [4.306, 8.141, 6.365], [8.296, 1.01, 6.201], [8.26, 8.608, 11.755], [7.944, 10.162, 11.359], [8.242, 5.737, 7.525], [5.286, 4.387, 8.464], [7.829, 1.397, 13.992], [10.488, 8.053, 6.479], [6.395, 3.799, 7.454], [3.921, 2.858, 12.092], [2.153, 3.563, 5.745], [5.211, 3.748, 9.942], [1.071, 9.699, 9.669], [0.488, 5.846, 11.108], [8.825, 5.439, 6.038], [1.263, 8.144, 9.167], [3.838, 4.085, 7.802], [4.457, 1.273, 9.962], [1.2, 7.13, 10.415], [0.274, 1.742, 6.035], [3.836, 8.28, 12.898], [3.83, 9.622, 15.212], [6.728, 1.001, 6.532], [0.624, 3.317, 6.279], [0.802, 8.521, 14.551], [7.735, 6.916, 9.794], [9.303, 0.216, 10.723], [6.477, 1.127, 8.159], [5.601, 0.346, 9.282], [9.535, 6.327, 11.61], [6.656, 10.286, 10.39], [3.792, 0.48, 12.978], [6.797, 8.0, 7.549], [1.06, 3.361, 9.395], [1.538, 8.068, 5.961], [9.853, 0.628, 8.229], [2.889, 5.972, 6.29], [6.051, 10.086, 6.108], [1.707, 5.49, 13.901], [0.605, 1.908, 9.954], [4.785, 4.361, 5.385], [1.133, 9.018, 16.113], [2.623, 3.298, 9.839], [3.278, 1.991, 13.317], [10.501, 0.447, 9.672], [9.567, 6.902, 5.741], [0.789, 4.494, 14.848], [3.303, 9.592, 13.617], [8.096, 7.002, 11.34], [9.976, 4.324, 5.709], [4.895, 9.647, 8.429], [7.15, 6.618, 8.342], [6.222, 2.207, 5.548], [1.346, 5.303, 12.342], [3.292, 5.319, 14.099], [7.487, 4.775, 5.276], [0.604, 3.731, 7.833], [3.409, 4.463, 6.268], [5.507, 8.925, 7.111], [6.265, 3.812, 5.834], [4.014, 2.767, 10.474], [1.174, 7.0, 14.278], [0.049, 7.833, 8.13], [7.628, 0.35, 12.778], [2.859, 7.511, 6.729], [4.235, 0.224, 17.387], [9.984, 9.557, 6.13], [9.263, 2.059, 14.056], [9.77, 0.587, 6.622], [9.35, 3.645, 22.468], [2.357, 8.896, 22.475], [7.6, 10.31, 22.953], [4.1, 1.25, 24.482], [7.755, 10.216, 20.822], [5.909, 9.814, 16.218], [10.908, 1.097, 18.397], [5.852, 2.397, 24.056], [9.674, 8.792, 14.515], [5.352, 5.747, 18.856], [4.106, 8.941, 24.433], [3.677, 2.16, 17.106], [4.044, 4.723, 20.866], [2.354, 6.174, 22.665], [7.603, 6.5, 24.478], [0.511, 4.88, 20.81], [7.602, 5.06, 22.952], [2.353, 3.646, 22.471], [1.946, 10.206, 18.571], [5.855, 3.643, 22.469], [4.102, 10.309, 22.957], [4.085, 10.084, 20.714], [9.352, 8.894, 22.472], [3.619, 6.038, 17.803], [0.604, 6.5, 24.48], [5.851, 0.922, 22.668], [7.603, 1.251, 24.478], [7.086, 6.527, 12.478], [10.695, 6.285, 19.14], [6.277, 8.36, 19.696], [9.351, 2.397, 24.053], [4.104, 3.692, 24.427], [7.785, 3.558, 16.007], [2.354, 7.645, 24.058], [2.353, 0.924, 22.667], [0.602, 1.252, 24.48], [4.104, 6.498, 24.478], [5.838, 1.906, 20.318], [0.703, 7.795, 20.365], [5.181, 8.234, 17.323], [0.602, 10.311, 22.956], [4.103, 5.06, 22.952], [9.464, 9.062, 20.377], [6.836, 3.366, 18.484], [2.983, 9.073, 17.094], [2.262, 3.814, 20.262], [3.882, 2.444, 14.8], [9.815, 9.843, 18.584], [3.653, 2.889, 19.028], [5.853, 7.646, 24.054], [2.352, 2.397, 24.056], [0.602, 8.942, 24.431], [5.983, 10.428, 19.942], [2.968, 7.826, 18.797], [5.727, 2.131, 16.454], [9.352, 0.921, 22.665], [2.29, 9.139, 20.274], [5.851, 8.894, 22.469], [7.826, 1.872, 17.273], [8.843, 7.371, 19.455], [5.853, 6.172, 22.663], [0.83, 2.497, 19.831], [7.6, 8.943, 24.428], [9.402, 4.804, 18.785], [7.602, 3.694, 24.43], [5.956, 5.579, 14.831], [0.6, 3.693, 24.427], [0.602, 5.061, 22.953], [9.353, 7.646, 24.056], [9.353, 6.173, 22.666], [6.749, 0.302, 18.078], [9.373, 3.535, 20.244], [8.993, 1.973, 19.017], [7.45, 0.573, 15.402], [2.048, 5.218, 18.766], [6.915, 7.265, 18.317], [4.456, 7.034, 14.362], [4.216, 4.281, 16.758], [6.101, 8.488, 14.677], [7.656, 8.647, 16.812], [9.516, 4.987, 16.211], [0.528, 2.252, 15.059], [10.252, 3.416, 16.931], [9.528, 9.398, 16.568], [3.229, 7.11, 16.227], [7.845, 7.756, 13.984], [1.764, 1.758, 16.824], [7.512, 5.962, 17.166], [9.708, 1.002, 16.663], [5.72, 3.833, 19.972], [10.515, 6.6, 17.181], [6.644, 2.544, 13.81], [0.319, 4.59, 10.124], [8.854, 6.139, 14.899], [7.602, 4.55, 20.784], [1.698, 2.057, 13.439], [5.697, 3.742, 15.2], [0.609, 10.277, 20.841]]}, "run_times": ["melt and quench of 2 cells with the learned potential PET-MAD, 64 runs (170 atoms): 2,720 to 5,560 s each on 4 vCPUs (AMD EPYC, Intel Xeon).", "r²SCAN relaxation, 128 runs (170 atoms): 458 to 3,159 s each on 16 vCPUs (AMD EPYC, Intel Xeon).", "HSE06 single point, 4 runs (170 atoms): 828 to 1,350 s each on 16 vCPUs (AMD EPYC, Intel Xeon)."]}